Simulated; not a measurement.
{"formula": "ZrI2Cl", "space_group": "Amm2", "property": "band gap", "method": {"name": "HSE06, without phonons or spin–orbit coupling, but for the values that name the coupling", "program": "dft", "known_error": "In our tests on 27 semiconductors to which it gave under 1 eV, HSE06 missed the measured gap by 0.2 eV on average."}, "notes": ["The change that spin–orbit coupling makes to the gap is from HSE06 made self-consistent with it.", "Coordinates of k are in the reciprocal axes of the conventional cell."], "caution": "The crystal's structure or ground state is in some doubt; see the notes after the results.", "structure": {"cell": {"a": 6.374, "b": 12.38, "c": 7.294}, "sites": [["Zr", "4c", 0.2425, 0, 0], ["I", "2a", 0, 0, 0.3353], ["I", "2b", 0.5, 0, 0.6671], ["I", "4d", 0, 0.174, 0.8475], ["Cl", "4e", 0.5, 0.1383, 0.1398]], "relaxed_in": "r²SCAN+rVV10", "starting_structure": "a calculated one from the Open Quantum Materials Database"}, "values": {"band_gap_eV": 0.74, "gap_type": "indirect", "valence_top_at": "zone-boundary point k = (0.5, 0.5, 0.5)", "conduction_bottom_at": "zone-boundary point k = (0, 0.5, 0.5)", "least_direct_gap_eV": 0.89, "least_direct_gap_at": "zone-boundary point k = (0.5, 0.5, 0.5)", "band_gap_with_spin_orbit_eV": 0.74, "least_direct_gap_with_spin_orbit_eV": 0.87}, "ground_state": {"method": "r²SCAN+rVV10", "program": "dft", "energy_above_hull_meV_per_atom": 18, "band_gap_eV": 0.22, "band_gap_with_spin_orbit_eV": 0.21, "magnetic_order": "none"}, "notes_on_the_results": {"notes": ["The coupling changes the ground state's gap by at most a third, and on average narrows its direct gaps by under a third of the least one, so the bands are taken not to be inverted by it.", "The remaining notes are on the crystal's structure and ground state.", "Another structure of this formula, one from OQMD in space group Cmcm, lies 9 meV per atom below the crystal."]}, "run_times": {"this_property": ["HSE06 single point with band energies, 6 runs (8 atoms): from 18 s (3×3×3 k-mesh, bands at 5 k-points) to 86 s (75 k-points, bands at 5 k-points) on 16 vCPUs (Intel Xeon), summing to 4.2 min.", "HSE06+SOC single point with band energies, 2 runs (8 atoms, 36 k-points): 2.2 min (bands at 2 k-points) and 3.5 min (bands at 7 k-points) on 32 vCPUs (Intel Xeon).", "Together these used 4.2 vCPU-hours."]}}